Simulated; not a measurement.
{"formula": "CuInGeSe4", "space_group": "I-4", "property": "infrared spectrum", "method": {"name": "r²SCAN+rVV10, from the harmonic vibrations at Γ and the Born charges, with the response to a field in r²SCAN", "program": "dft", "known_error": "In our tests of r²SCAN on 200 measured infrared and Raman lines of 41 crystals, half of the frequencies were within 1.6% and nine in ten within 7%, soft ones worst, but no intensity was compared with a measurement."}, "notes": ["By symmetry, the optical modes are 3A, seen in Raman spectra alone; and 5B + 5E, seen in both Raman and infrared spectra.", "Only a few kinds of bond are examined in naming a mode's motion, so it may also stretch others.", "The lines are at their harmonic, transverse frequencies. Stability away from Γ wasn't calculated. Intensities are areas, averaged over directions and for a mole of the formula as it's written. A relative one has the largest as 100, and is null where symmetry forbids the line. Brackets give the direction of the field that is absorbed. Only the main shares of the kinetic energy are given.", "The remaining notes are on the crystal's structure and ground state.", "r²SCAN+rVV10 puts Cu's and Ag's filled d levels too high, so such a compound's gap is typically 0.6 to 1.1 eV too narrow, and can close."], "caution": "Some of these results are doubtful; see the notes after them.", "values": {"infrared_active_lines": 10, "strongest_line_cm-1": 209, "its_intensity_km_per_mol": 326, "total_intensity_km_per_mol": 1011, "highest_polar_longitudinal_frequency_cm-1": 282, "lines": [{"frequency_cm-1": 65, "symmetry": "E (⊥ c)", "relative_intensity": 5, "raman_active": true, "kinetic_energy": "Se 59%, Cu 23%, In 15%"}, {"frequency_cm-1": 79, "symmetry": "B (∥ c)", "relative_intensity": 5, "raman_active": true, "kinetic_energy": "In 39%, Cu 31%, Se 30%"}, {"frequency_cm-1": 89, "symmetry": "E (⊥ c)", "relative_intensity": 3, "raman_active": true, "kinetic_energy": "Se 36%, In 25%, Ge 20%"}, {"frequency_cm-1": 129, "symmetry": "B (∥ c)", "relative_intensity": 3, "raman_active": true, "kinetic_energy": "Se 68%, Ge 29%"}, {"frequency_cm-1": 135, "symmetry": "A", "relative_intensity": null, "raman_active": true, "kinetic_energy": "Se 100%"}, {"frequency_cm-1": 170, "symmetry": "E (⊥ c)", "relative_intensity": 5, "raman_active": true, "kinetic_energy": "Se 48%, Cu 45%", "motion": "stretches Cu–Se"}, {"frequency_cm-1": 176, "symmetry": "B (∥ c)", "relative_intensity": 26, "raman_active": true, "kinetic_energy": "Cu 52%, Se 28%, In 17%", "motion": "stretches Cu–Se"}, {"frequency_cm-1": 179, "symmetry": "A", "relative_intensity": null, "raman_active": true, "kinetic_energy": "Se 100%"}, {"frequency_cm-1": 200, "symmetry": "A", "relative_intensity": null, "raman_active": true, "kinetic_energy": "Se 100%"}, {"frequency_cm-1": 209, "symmetry": "E (⊥ c)", "relative_intensity": 100, "raman_active": true, "kinetic_energy": "Se 63%, In 35%"}, {"frequency_cm-1": 224, "symmetry": "B (∥ c)", "relative_intensity": 38, "raman_active": true, "kinetic_energy": "Se 74%, In 18%"}, {"frequency_cm-1": 245, "symmetry": "B (∥ c)", "relative_intensity": 46, "raman_active": true, "kinetic_energy": "Ge 53%, Se 43%", "motion": "stretches Ge–Se"}, {"frequency_cm-1": 272, "symmetry": "E (⊥ c)", "relative_intensity": 81, "raman_active": true, "kinetic_energy": "Ge 62%, Se 38%", "motion": "stretches Ge–Se"}]}, "structure": {"cell": {"a": 5.744, "c": 10.655}, "sites": [["Cu", "2a", 0, 0, 0], ["In", "2b", 0, 0, 0.5], ["Ge", "2c", 0, 0.5, 0.25], ["Se", "8g", 0.2372, 0.232, 0.137]], "relaxed_in": "r²SCAN+rVV10", "starting_structure": "a calculated one from the Materials Project"}, "ground_state": {"method": "r²SCAN+rVV10", "program": "dft", "energy_above_hull_meV_per_atom": 0, "magnetic_order": "none"}, "notes_on_the_results": {"notes": ["The second strongest line, at 272 cm⁻¹, is 81% as strong as the strongest, so a small error could make them change places.", "The Born charges, as means over directions and each element's atoms, are 0.74 for Cu, 2.91 for In, 2.73 for Ge and −1.60 for Se. A line's dipole needn't follow from the mean Born charges, since their principal values run from −2.55 to −0.99 for Se."]}, "run_times": {"this_property": ["r²SCAN+rVV10 finite-difference Γ-point phonons with their ground state (7 atoms, 128 k-points): 55 s on 16 vCPUs (AMD EPYC).", "r²SCAN DFPT permittivity and Born charges with their ground state (7 atoms, 128 k-points, 9×9×9 k-mesh for the density and further k-points of its own for the field's response): 85 s on 16 vCPUs (AMD EPYC).", "Together these used 37 vCPU-minutes."]}}